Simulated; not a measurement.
{"property": "capture of carriers at a defect's level", "host": "monoclinic HfO₂", "formula": "HfO2", "space_group": "P2_1/c", "defect": "In on a site of Hf next to Y on a site of Hf", "symbol": "In_Hf–Y_Hf", "level": "(0/-1)", "series": ["Capture at the levels of In_Hf–Y_Hf in monoclinic HfO₂", "Capture at the (0/-1) level of In_Hf in monoclinic HfO₂, alone and with a neighbouring defect", "Capture at the (0/-1) level of Y_Hf in monoclinic HfO₂, alone and with a neighbouring defect"], "method": "Every value is calculated by DFT, and not measured, in our plane-wave PAW DFT code. Each is under its method's name: the screened hybrid HSE06; DD-r²SCAN, which is r²SCAN with a share of 1/ε∞ = 0.22 of unscreened exact exchange; the middle-range hybrid HISS; or plain r²SCAN, whose gap is too narrow. The cell has 144 sites, on r²SCAN's lattice, with one mean-value k-point and smooth cutoffs centred on 510 eV (HSE06 and HISS) and 540 eV (DD-r²SCAN and r²SCAN). Each charge's start came from a search of many sites, shapes and spins in r²SCAN and HSE06, on an earlier build. HSE06 relaxed those starts. To find two states that a downhill path joins, one charge's structure is then given the other charge and relaxed. Each method relaxed both states at those spins, and followed each along the line through the minima, with closed shells kept unpolarised. Lower electronic states were searched for at both minima's structures, and not at the other points. The points take a looser SCF tolerance than the default, which moved a test's energy by under 0.2 meV. Where the carrier leaves its orbital on the defect, the difference of the two curves is extended as a straight line. Levels have Kumagai and Oba's correction (Phys. Rev. B 89, 195205), and count from that method's own band edges. The ions beyond the cell are added, as a second vibration that a point charge displaces, to the relaxation energies, Huang–Rhys factors, light, barriers and cross-sections. Cross-sections follow Alkauskas, Yan and Van de Walle (Phys. Rev. B 90, 075202), on each method's anharmonic curves. All take HSE06's electron–phonon coupling with the bands within 26 meV of the edge, uncorrected for the cell's charge, and a point charge's Sommerfeld factor at HSE06's harmonic mean mass. That analysis is by our own code. There is no spin–orbit coupling, dispersion term, vibrational entropy or narrowing of the gap by vibrations.", "lab_check": {"result": "This kind missed most of the marks that were set before it was compared with measurements. Only its levels passed. The figures are HSE06's, mostly for Si, Ge and GaN, and no gate oxide or silicon nitride was checked.", "levels": "Passed in HSE06 and DD-r²SCAN, and missed in the other two. 55 of 57 were found, and missed by 0.13 eV on average (10% of the gap), and by up to 0.67. DD-r²SCAN's missed by 0.13, HISS's by 0.18 and r²SCAN's by 0.28. Differences within a host missed by 0.14 eV, which is 90% of their mean size, though those over 0.2 eV had the right sign in 93% of pairs. The only three in oxides (Ga₂O₃ and ZnO) were all about 0.4 eV too shallow (34 to 71% of their depth). HSE06's gaps of GaN and AlN are 8% too narrow, and the other hybrids' 5 to 16% too wide. Oxides' gaps may be further off.", "relaxation_energies": "Missed. 20 were too large by 0.17 eV on average (53% of the measured mean), as an offset and not a factor, and the other hybrids' were larger still. In GaN about 0.07 eV of that comes from how the measured ones are defined. Changes within a host were good to 28%, and those over 0.1 eV had the right sign in 96% of pairs. Ten phonon energies were 37% too low, largely as they leave out the ions beyond the cell.", "light": "Missed. All 16 energies were too low, by 0.45 eV on average (17%; DD-r²SCAN's missed by 12% and HISS's by 11%) and by up to 1.3 in ZnO, though changes over 0.2 eV within a host all had the right sign. Ten widths in GaN were within 11% on average, but their order was unreliable.", "cross_sections": "Missed badly. 30 of 44 got a value. The 16 that release under three times their relaxation energy were off by a median factor of 10, and by up to 10⁵. The other 14 were off by a median factor of about 6,000, and by up to 10¹⁰ or more, nearly all too low, as were all 7 at attractive centres.", "barriers": "Missed. The cross-sections' own had a value for only 11, which missed by 0.02 eV on average, or as much as their size. Of the 16 classical barriers on the curves, 8 were under 0.1 eV, and the rest were 0.12 to 2.3 eV. So a high barrier or a small cross-section here doesn't show that the real capture is slow."}, "known_error": "A random sample, of 69 levels of 25 defects, was repeated in HSE06 in a cell about twice as large, at one k-point. In gaps over 2 eV the levels moved by 0.3% of the gap on average, the relaxation energies by 1.5% of their mean and the barriers by 5% of theirs. In narrower gaps those were 1.3%, 7% and 27%, the last mostly in a few cases. Cross-sections typically moved under twofold, but at worst by over 10⁵ (in Ge). By the later, fuller set of those repeats, about one in nine distances between the minima, and one in seven Huang–Rhys factors, moved by 10% or more. Searching 26 crossings in all coordinates changed their barriers by about 20% of their mean, and lowered 5 by over 0.1 eV. In a small cell, VASP's HSE06 repeated 172 sums of the two relaxation energies to 0.3% of their mean in the wider gaps, and to 0.5% in the narrower. In one more it ended in another electronic state, and was 55% higher. A barrier that rests on an extended curve is rough. Searching 61 defects again, with three times the random moves, found a lower state at 7 of their 183 stable charges (4%).", "definitions": "Q is the mass-weighted distance along the straight line from the higher charge's minimum (x = 0) to the lower's (x = 1). A charge's relaxation energy is its energy at the other's structure above its own minimum. Its phonon energy is from the cell's curvature along Q about that minimum, and its Huang–Rhys factor counts the phonons in its relaxation. A barrier on the curves is the least classical energy at which the two states meet, with the carrier at its band's edge. Tunnelling or a crossing off the line can make a real activation energy far lower, and a repulsive centre's field adds to it. Marcus's is (released − λ)²/4λ, for the mean relaxation energy λ, where the two are within twofold. A capture is inverted if it releases more than the final charge's relaxation energy. Light's energies are vertical ones, between the level and that band's edge. They're given where they lie in the gap and both charges keep the carrier on the defect, and don't show that it glows. A width is at half height, for a Gaussian. It takes one vibration along the line for all those in the cell, and so is narrower than they would give wherever soft and stiff ones both take part. A cross-section is for direct capture by many phonons alone, into one final structure, and is the coefficient over √(3kT/m), with the density-of-states mass. It leaves out capture through excited or hydrogen-like states, other vibrations, Auger capture and light, so a real one can be far larger. The carrier is taken to be in its band, though many oxides trap holes by themselves. A host's atom between the sites, with an empty site beside it, has sometimes just swung aside by about 1 Å, with its bonds whole. A small v is a vacancy.", "notes_with_values_in_HSE06_unless_they_name_another_method": ["In this host HSE06 traps a hole with no defect, about 0.11 eV from its band's edge. So a defect binds one only by as much as its level is deeper than that.", "Some of these results are doubtful; see the notes after them."], "band_gap_eV": {"HSE06": 5.72, "DD-r²SCAN": 6.58, "HISS": 6.58, "r²SCAN": 4.59}, "level_above_valence_band_eV": {"HSE06": 1.58, "DD-r²SCAN": 1.72, "HISS": 2.02, "r²SCAN": 0.47}, "distance_between_the_minima_u½Å": {"HSE06": 4.51, "DD-r²SCAN": 5.94, "HISS": 5.88, "r²SCAN": 6.66}, "longest_move_of_an_atom_Å": {"HSE06": 0.7, "DD-r²SCAN": 0.98, "HISS": 0.95, "r²SCAN": 1.02}, "part_of_each_relaxation_energy_from_ions_beyond_the_cell_eV": 0.28, "states": [{"charge": 0, "net_spin_μB": 0, "structure_in_HSE06": "One In lies on a 7-fold site of Hf, with 6 O at 2.06 to 2.30 Å. One Y lies on a 7-fold site of Hf, with 7 O at 2.16 to 2.34 Å. One O lies between the sites, with 1 O at 1.45 Å and 3 Hf at 2.11 to 2.89 Å. A 3-fold site of O is empty, 2.28 Å from the In, 4.19 Å from the Y and 1.04 Å from the O.", "relaxation_is_a_rough_one_from_an_extended_curve_in": "HISS and r²SCAN", "relaxation_energy_eV": {"HSE06": 2.46, "DD-r²SCAN": 2.65, "HISS": 3.54}, "phonon_energy_meV": {"HSE06": 76, "DD-r²SCAN": 73, "HISS": 81, "r²SCAN": 62}, "Huang_Rhys_factor": {"HSE06": 32.0, "DD-r²SCAN": 36.0, "HISS": 44.0, "r²SCAN": 76.0}}, {"charge": -1, "net_spin_μB": 1, "structure_in_HSE06": "One In lies on a 7-fold site of Hf, with 7 O at 2.07 to 2.58 Å. One Y lies on a 7-fold site of Hf, with 7 O at 2.16 to 2.35 Å. Those two atoms are 3.44 Å apart.", "relaxation_energy_eV": {"HSE06": 4.12, "DD-r²SCAN": 4.44, "HISS": 4.64, "r²SCAN": 4.01}, "phonon_energy_meV": {"HSE06": 25, "DD-r²SCAN": 29, "HISS": 29, "r²SCAN": 29}, "Huang_Rhys_factor": {"HSE06": 160.0, "DD-r²SCAN": 150.0, "HISS": 150.0, "r²SCAN": 130.0}}], "electron_capture": {"reaction": "In_Hf–Y_Hf(0) + e⁻ → In_Hf–Y_Hf(-1)", "centre": "neutral", "energy_released_eV": {"HSE06": 4.14, "DD-r²SCAN": 4.86, "HISS": 4.55, "r²SCAN": 4.11}, "barrier_rests_on_an_extended_curve_in": "HSE06, DD-r²SCAN and HISS", "barrier_on_the_curves_eV": {"HSE06": 0.0, "DD-r²SCAN": 0.01, "HISS": 0.01, "r²SCAN": 0.0}, "Marcus's_barrier_eV": {"HSE06": 0.05, "DD-r²SCAN": 0.12, "HISS": 0.01, "r²SCAN": 0.0}, "emitted_light_eV": {"DD-r²SCAN": 0.43, "r²SCAN": 0.11}, "no_cross_section": "No usable electron–phonon coupling was obtained."}, "hole_capture": {"reaction": "In_Hf–Y_Hf(-1) + h⁺ → In_Hf–Y_Hf(0)", "centre": "attractive", "energy_released_eV": {"HSE06": 1.58, "DD-r²SCAN": 1.72, "HISS": 2.02, "r²SCAN": 0.47}, "barrier_rests_on_an_extended_curve_in": "r²SCAN", "Marcus's_barrier_eV": {"HSE06": 0.22, "DD-r²SCAN": 0.23, "HISS": 0.26, "r²SCAN": 0.87}, "absorbed_light_that_frees_the_carrier_eV": {"HSE06": 5.7, "DD-r²SCAN": 6.15, "r²SCAN": 4.48}, "doubts_on_the_cross_section": "The coupling was taken at a minimum beyond the stretch over which the curves follow one orbital, so it may be another orbital's. An attractive centre often captures much faster through its hydrogen-like states.", "direct_multiphonon_cross_section_at_300_K_cm²": {"HSE06": 3.6e-18}, "in_HSE06": {"coupling_eV_per_u½Å": 0.026, "coupling_taken_at": "In_Hf–Y_Hf(0)", "Sommerfeld_factor_at_300_K": 15.0, "coefficient_at_300_K_cm³_per_s": 2.4e-11, "cross_section_cm²": {"150 K": 6.5e-21, "450 K": 5.5e-17}, "its_activation_energy_near_300_K_eV": 0.2}}, "agreement_between_methods": {"the_level_lies": {"in the gap's lower half": "HSE06, DD-r²SCAN, HISS and r²SCAN"}, "the_lower_barrier_on_the_curves_is": {"the electron's": "HSE06, DD-r²SCAN, HISS and r²SCAN"}, "the_electron's_capture_is": {"inverted": "HSE06, DD-r²SCAN and r²SCAN", "not inverted": "HISS"}, "the_hole's_capture_is": {"not inverted": "HSE06, DD-r²SCAN, HISS and r²SCAN"}, "range_of_λ_among_the_hybrids_as_percent_of_its_mean": 22}, "atoms_in_HSE06": {"orbital_that_takes_the_carrier": "By Löwdin's projections at x = 0.5 and one k-point, which can make like atoms differ, it has 45% on O1 (mostly p) and 36% on O2 (mostly p), and 2% on the half of the atoms that is furthest from the defect.", "bonds_and_near_distances_that_change_most_Å_from_0_to_-1": ["O2–O1 1.447 → 2.403", "In1–O1 3.213 → 2.584", "Hf3–O1 2.889 → 3.482", "Hf2–O1 2.285 → 2.110", "Hf3–O2 2.220 → 2.066", "Hf4–O2 2.199 → 2.071"], "columns": "atom | place at x = 0, in Å from the defect's middle | move to x = 1, in Å | moments at x = 0 and 1, in μB | Bader charges likewise", "nearest_atoms": ["In1 | 0.20 -1.02 -1.20 | 0.01 0.01 0.04 | 0.00 0.01 | 2.02 2.03", "Y1 | -1.99 1.61 -1.50 | 0.00 0.00 0.01 | 0.00 0.00 | 2.27 2.27", "O1 | 0.86 -0.32 1.87 | 0.14 0.06 -0.69 | 0.00 0.69 | -0.72 -0.90", "O2 | 0.76 0.29 3.17 | -0.22 0.27 0.22 | 0.00 0.16 | -0.77 -1.28", "O3 | 1.96 -1.94 -0.63 | 0.02 -0.04 -0.07 | 0.00 0.03 | -1.34 -1.33", "O4 | -0.50 -2.48 -2.55 | 0.01 0.01 0.01 | 0.00 0.00 | -1.38 -1.38", "O5 | 1.35 0.66 -1.73 | 0.01 -0.01 -0.02 | 0.00 0.01 | -1.35 -1.34", "Hf1 | -0.34 1.40 1.54 | 0.03 -0.07 0.04 | 0.00 0.00 | 2.73 2.76", "O6 | -3.84 0.55 -1.84 | -0.01 0.01 0.01 | 0.00 0.00 | -1.36 -1.37", "O7 | -1.12 0.14 0.06 | -0.07 -0.01 -0.02 | 0.00 0.05 | -1.40 -1.37", "Hf2 | 2.76 -1.40 1.20 | 0.01 -0.01 -0.06 | 0.00 0.01 | 2.76 2.76", "O8 | -3.24 3.26 -0.75 | 0.01 0.01 0.00 | 0.00 0.00 | -1.36 -1.36", "O9 | -0.91 0.07 -2.81 | 0.00 0.00 0.00 | 0.00 0.00 | -1.39 -1.39", "O10 | -2.80 2.35 -3.49 | 0.00 0.00 0.00 | 0.00 0.00 | -1.36 -1.36", "Hf3 | -0.74 -1.00 4.17 | 0.06 0.08 -0.02 | 0.00 0.00 | 2.78 2.77", "Hf4 | 2.35 1.72 3.70 | -0.10 -0.03 0.01 | 0.00 0.00 | 2.75 2.77", "O11 | 0.13 -0.14 5.88 | -0.06 -0.10 0.14 | 0.00 0.01 | -1.37 -1.36"]}, "curves_in_HSE06": {"columns": "x | Q in u½Å | the cell's energy in eV above its own minimum, of In_Hf–Y_Hf(0) | of In_Hf–Y_Hf(-1). Brackets mark a point that the curve leaves out, as one charge's electrons are changing their state there or before it, and a dash one that wasn't obtained.", "points": ["-0.34 | -1.54 | 2.657 | –", "-0.27 | -1.21 | 1.445 | –", "-0.19 | -0.86 | 0.630 | –", "-0.13 | -0.58 | 0.256 | (4.558)", "0.00 | 0.00 | 0.000 | (3.838)", "0.17 | 0.75 | 0.275 | 2.357", "0.33 | 1.50 | 0.848 | 1.220", "0.50 | 2.26 | 1.451 | 0.554", "0.67 | 3.01 | 1.896 | 0.204", "0.83 | 3.76 | (2.112) | 0.044", "1.00 | 4.51 | (2.174) | 0.000", "1.29 | 5.82 | (2.208) | 0.108", "1.69 | 7.63 | (2.675) | 0.710", "1.93 | 8.70 | – | 1.421", "2.20 | 9.93 | – | 2.649"]}, "host_crystal": {"primitive_cell_Å": ["5.1136 0.0000 -0.0068", "0.0000 5.1816 0.0000", "-0.8647 0.0000 5.2237"], "supercell_matrix": [[-1, 2, -1], [1, 2, 1], [2, -1, -1]], "nearest_image_Å": 12.4, "means_over_directions_in_r²SCAN": {"optical_permittivity": 4.55, "static_permittivity": 17.6, "mean_longitudinal_optical_phonon_meV": 83}, "masses_of_one_band_and_valley_in_HSE06": {"electron": {"density_of_states": 1.6, "harmonic_mean": 1.3}, "hole": {"density_of_states": 3.1, "harmonic_mean": 2.7}}}, "notes_on_the_results": {"notes_with_values_in_HSE06_unless_they_name_another_method": ["At the other charge's structure In_Hf–Y_Hf(0) has a lower electronic state than the one whose values are given: by 0.74 eV in HSE06 (net spin 2 μB) and 1.04 eV in DD-r²SCAN (net spin 2 μB).", "This In_Hf–Y_Hf(-1) lies 0.04 eV above the lowest that was found at that charge. The level between the two charges' lowest states is at 1.54 eV from the valence band's edge.", "In_Hf–Y_Hf(-1) is never the lowest charge (a negative U), by at least 0.35 eV: 0 and -2 are equal at 1.19 eV from the valence band's edge.", "In HSE06 the relaxation energy of In_Hf–Y_Hf(0) is from a calculated point that the curves leave out, where the carrier has partly spread. The extended curve passes above it, at 3.10 eV, since the spreading lowers that point and the extension can overshoot.", "In HSE06, DD-r²SCAN and HISS the carrier changes its orbital on the defect between the minima. The curves keep to one orbital, so barriers beyond that change are less sure.", "In HSE06, DD-r²SCAN, HISS and r²SCAN an atom moves by over 0.6 Å, so one straight vibration describes the change only roughly.", "In DD-r²SCAN, HISS and r²SCAN an atom ended over 0.25 Å from its start, so the values are for another structure than HSE06's.", "In DD-r²SCAN the relaxation energy of In_Hf–Y_Hf(0) is from a calculated point that the curves leave out, where the carrier has partly spread. The extended curve passes above it, at 3.07 eV, since the spreading lowers that point and the extension can overshoot."]}, "run_times": ["HSE06 relaxation and search for lower electronic states in our DFT code, 3 runs (144 atoms): 29 to 58 s each on one H100.", "HSE06 in our DFT code: both charges' relaxations, the points of both curves, and the searches for lower electronic states (144 atoms): 313 s on one H100.", "HSE06 relaxation of the perfect supercell, and band edges in the primitive cell, in our DFT code (144 atoms): 19 s on one H200.", "HSE06 electron–phonon couplings with the band edges in our DFT code (144 atoms): 71 s on one H100.", "DD-r²SCAN in our DFT code: both charges' relaxations, the points of both curves, and the searches for lower electronic states (144 atoms): 512 s on one H100.", "DD-r²SCAN relaxation of the perfect supercell, and band edges in the primitive cell, in our DFT code (144 atoms): 17 s on one H200.", "HISS in our DFT code: both charges' relaxations, the points of both curves, and the searches for lower electronic states (144 atoms): 445 s on one H100.", "HISS relaxation of the perfect supercell, and band edges in the primitive cell, in our DFT code (144 atoms): 49 s on one H200.", "r²SCAN in our DFT code: both charges' relaxations, the points of both curves, and the searches for lower electronic states (144 atoms): 2,468 s on 32 vCPUs (AMD EPYC 9755).", "r²SCAN relaxation of the perfect supercell, and band edges in the primitive cell, in our DFT code (144 atoms): 20 s on 32 vCPUs (AMD EPYC)."]}